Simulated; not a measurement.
{"subject": "Diffusion of one Ni adatom at an A step (with a square microfacet) of Cu(111)", "series": ["Adatoms at an A step (with a square microfacet) of Cu(111), in which the adatom changes", "Ni adatoms at an A step (with a square microfacet) of metals' close-packed faces, in which the substrate's metal changes"], "substrate": "The cell has Cu₈₀ and one adatom, in 10.07 × 10.38 Å at 90°, and is 23.7 Å high. It was cut from the fcc crystal (a = 3.561 Å in r²SCAN+rVV10), with close-packed rows along x, and its lowest 40 atoms are held. The slab is the vicinal (3 2 2) face, whose straight steps have no kinks and lie only four or five rows apart. The clean slab was relaxed in each semilocal method, also from one random shake, which found nothing lower by over 0.02 eV. No other reconstruction was tried, whatever the real face does.", "method": {"r²SCAN+rVV10": "Plane-wave PAW in the DFT code, with a cutoff of 510 eV (the middle of a smooth one), 3 × 3 k-points centred on Γ, Gaussian smearing of 0.15 eV extrapolated to zero, and a dipole correction. Spin is collinear, with a free moment. Each site and saddle is converged to 0.03 eV/Å on DFT's own forces, and each saddle's DFT curvature along its path is negative or nearly zero, unless a doubt says otherwise. Forces had an SCF tolerance of 1e-6 eV an atom, which is looser than the default. Each energy had the default, and the program's search for lower electronic states.", "PBEsol": "Converged in the same way at its own lattice constant (+0.1%), with a cutoff of 420 eV. Its points began at r²SCAN+rVV10's, and it had no search of its own for other sites or paths.", "RPBE": "Converged in the same way at its own lattice constant (+3.2%), with a cutoff of 420 eV. Its points began at r²SCAN+rVV10's, and it had no search of its own for other sites or paths.", "search": "The learned potential PET-OMat-S v1.0.0, corrected to this case's 31 r²SCAN+rVV10 points, proposed the structures. From 18 unlike places it found 6 sites and traced 5 paths between sites, and 1 exchange with one surface atom, of which DFT followed the lowest if it came within about 0.6 eV of the hops. Every energy here is DFT's, but which sites a saddle joins, and the stability of each point in other directions, rest on that corrected potential.", "left_out": "The energies have no zero-point or thermal part, and no spin–orbit coupling. The cell is neutral, and the surface has no defects but those named."}, "known_errors": ["Against 5 measured barriers along steps, r²SCAN+rVV10's median error is 35% (0.27 eV), and against 10 measured Ehrlich–Schwoebel barriers it is 0.15 eV (120% of their mean size), with 0.68 eV the worst. PBEsol's are 39% and 136%, and RPBE's 30% and 98%. Always guessing the median measured value would err by 18% and 0.05 eV (44%), so both miss our marks. It was noticed afterwards that one measured descent probably counts from a trap at the step's brink. Counted so, r²SCAN+rVV10's median error falls to 0.10 eV (85%), which still misses. Real steps have kinks, at which descent can be easier. On flat faces, mostly of metals, r²SCAN+rVV10's barriers have a median error of 26% against 87 measurements, which misses our mark of 20%.", "Against 26 measured adsorption energies of metal atoms, nearly all on metals, r²SCAN+rVV10's median error is 26% (0.53 eV; always guessing the measured median gives 15%), and it binds too strongly in 21. That misses our mark of 10%.", "A harder search from other starts, begun on another potential, was made for 7 random cases of this sort (1 slower one had not ended, and may do worse). It changed none of 27 barriers by over 0.03 eV, and 1 more had a value in only one of the searches. Rearranged structures are only met by chance, and it met one over 0.1 eV below the usual search's lowest in none of those cases.", "In 4 random cases at steps, one more layer with a finer k-mesh and more vacuum changed barriers by a mean of 0.02 eV (4% of their mean size) and at most 0.05 eV, and adsorption energies by a mean of 0.01 eV (1% or less of their mean size) and at most 0.01 eV. It changed one case's Ehrlich–Schwoebel barriers by more, from +0.09 to -0.06 eV by a hop, and from -0.07 to -0.16 by exchange. Wider terraces weren't tried. "], "meanings": "An adsorption energy is from the clean slab and the free atom, and is negative where the atom binds. The terrace's hop runs along the step, between the first and second rows behind the edge's own. A barrier for descending counts from the lowest site at the brink, or from the terrace's if the brink has none. An Ehrlich–Schwoebel barrier is the descent's saddle less that of the terrace's hop. In an exchange the adatom takes the place of an atom of the edge, and pushes it out to the step's foot. Exchange on the terrace and along the foot isn't covered, though on some (100) faces it is the terrace's easier move.", "energies_eV": {"barrier for hopping on the terrace": {"r²SCAN+rVV10": 0.062, "PBEsol": 0.067, "RPBE": 0.056}, "barrier for hopping along the step's foot": {"r²SCAN+rVV10": 0.417, "PBEsol": 0.474, "RPBE": 0.418}, "barrier for descending by a hop": {"r²SCAN+rVV10": 0.639, "PBEsol": 0.869, "RPBE": 0.675}, "Ehrlich–Schwoebel barrier, by a hop": {"r²SCAN+rVV10": 0.582, "PBEsol": 0.781, "RPBE": 0.59}, "barrier for descending by exchange": {"r²SCAN+rVV10": 0.353, "PBEsol": 0.275, "RPBE": 0.25}, "Ehrlich–Schwoebel barrier, by exchange": {"r²SCAN+rVV10": 0.295, "PBEsol": 0.186, "RPBE": 0.165}, "energy at the step's foot, from the terrace": {"r²SCAN+rVV10": -0.763, "PBEsol": -0.911, "RPBE": -0.728}, "adsorption energy at the step's foot": {"r²SCAN+rVV10": -3.919, "PBEsol": -4.591, "RPBE": -3.361}}, "agreement_between_methods": ["The barrier for hopping along the step's foot spans 0.057 eV among these 3 methods, or 13% of their mean size.", "The adsorption energy at the step's foot spans 1.230 eV among these 3 methods, or 31% of their mean size.", "Of descent by a hop and descent by exchange, descent by exchange is lower in r²SCAN+rVV10, PBEsol and RPBE.", "They agree on the sign of each energy that more than one of them gives."], "rates_per_second": {"about": "At 25, 100, 250 and 400 °C, for crossing one copy of that saddle from the site that its barrier counts from, by transition-state theory with no tunnelling or recrossing. Every method takes r²SCAN+rVV10's prefactors, which treat the adatom alone, on a held slab, as a quantum harmonic oscillator. The prefactors haven't been checked against measurements, and an error of 0.1 eV in a barrier changes a rate 49-fold at 25 °C and 5.6-fold at 400 °C.", "hopping on the terrace": {"prefactor": "2.1e12, 2.1e12, 2.1e12, 2.1e12 (from vibrations of 2.5, 3.2 and 6.0 THz at the site, and 3.8 and 6.0 THz across the saddle)", "note": "The barrier is under 3 kT from 25 °C in r²SCAN+rVV10, PBEsol and RPBE. The motion is then no longer by separate hops, and the rate is only a scale.", "r²SCAN+rVV10": "1.9e11, 3.1e11, 5.4e11, 7.3e11", "PBEsol": "1.6e11, 2.7e11, 4.8e11, 6.7e11", "RPBE": "2.4e11, 3.7e11, 6.2e11, 8.1e11", "fastest_over_slowest": "1.5, 1.4, 1.3, 1.2"}, "hopping along the step's foot": {"prefactor": "4.4e12, 4.3e12, 4.3e12, 4.3e12 (from vibrations of 4.1, 4.6 and 5.3 THz at the site, and 3.9 and 6.1 THz across the saddle)", "r²SCAN+rVV10": "3.9e5, 1.0e7, 4.2e8, 3.3e9", "PBEsol": "4.2e4, 1.7e6, 1.2e8, 1.2e9", "RPBE": "3.8e5, 9.8e6, 4.1e8, 3.2e9", "fastest_over_slowest": "9.2, 5.9, 3.5, 2.7"}, "descending by a hop": {"prefactor": "2.4e12, 2.4e12, 2.4e12, 2.4e12 (from vibrations of 2.9, 3.0 and 6.0 THz at the site, and 3.7 and 5.8 THz across the saddle)", "r²SCAN+rVV10": "3.8e1, 5.7e3, 1.7e6, 4.0e7", "PBEsol": "5.0e-3, 4.4e0, 1.0e4, 7.5e5", "RPBE": "9.4e0, 1.9e3, 7.6e5, 2.1e7", "fastest_over_slowest": "7.7e3, 1.3e3, 1.6e2, 53"}, "descending by exchange": {"prefactor": "2.1e12, 2.1e12, 2.1e12, 2.1e12 (assumed to be that for hopping on the terrace, so these rates may be tenfold off or more)", "r²SCAN+rVV10": "2.3e6, 3.6e7, 8.5e8, 4.9e9", "PBEsol": "4.8e7, 4.1e8, 4.8e9, 1.9e10", "RPBE": "1.3e8, 9.0e8, 8.3e9, 2.9e10", "fastest_over_slowest": "55, 25, 9.8, 5.9"}}, "sites_and_saddles_in_r²SCAN+rVV10": {"terrace site": {"nearest_neighbours_A": "2 Cu at 2.32, 1 Cu at 2.39", "distance_beyond_the_edge's_row_A": -3.7, "height_over_the_edge's_row_A": 1.87, "most_displaced_atom_of_the_slab": "Cu, by 0.06 Å", "adatom's_Bader_charge_e": 0.1, "adatom's_Hirshfeld_moment_muB": 1.05, "cell's_moment_muB": 0.94, "change_in_the_work_function_eV": -0.37, "atoms_around_the_adatom_A": "Ni 0.00 0.00 0.00; Cu 1.30 0.21 -1.91; Cu -1.30 0.21 -1.91; Cu 0.00 -1.92 -1.42; Cu 0.00 2.30 -2.23; Cu 2.51 -1.89 -1.42; Cu -2.51 -1.89 -1.42; Cu 0.00 0.50 -4.03; Cu 2.53 2.33 -2.29; Cu -2.53 2.33 -2.29; Cu 1.26 -1.64 -3.59; Cu -1.26 -1.64 -3.59"}, "saddle on the terrace": {"energy_over_the_terrace_site_eV": 0.062, "nearest_neighbours_A": "2 Cu at 2.29, 1 Cu at 2.62", "distance_beyond_the_edge's_row_A": -3.15, "height_over_the_edge's_row_A": 1.85, "most_displaced_atom_of_the_slab": "Cu, by 0.13 Å", "adatom's_Bader_charge_e": 0.1, "adatom's_Hirshfeld_moment_muB": 1.07, "cell's_moment_muB": 0.97, "change_in_the_work_function_eV": -0.35, "adatom's_rough_share_of_the_motion_along_the_path": 0.96, "atoms_around_the_adatom_A": "Ni 0.00 0.00 0.00; Cu -0.76 -1.45 -1.60; Cu 0.60 0.80 -2.06; Cu 1.75 -1.30 -1.44; Cu -1.90 0.73 -1.88; Cu 0.55 -3.46 -1.18; Cu 3.09 0.76 -1.96; Cu -0.69 2.87 -2.37; Cu -3.24 -1.37 -1.53; Cu 0.55 -1.09 -3.70; Cu 1.84 2.89 -2.39"}, "site at the brink": {"energy_over_the_terrace_site_eV": 0.004, "nearest_neighbours_A": "2 Cu at 2.33, 1 Cu at 2.35", "distance_beyond_the_edge's_row_A": -1.38, "height_over_the_edge's_row_A": 1.85, "most_displaced_atom_of_the_slab": "Cu, by 0.05 Å", "adatom's_Bader_charge_e": 0.08, "adatom's_Hirshfeld_moment_muB": 1.06, "cell's_moment_muB": 1.03, "change_in_the_work_function_eV": -0.38, "atoms_around_the_adatom_A": "Ni 0.00 0.00 0.00; Cu -1.29 0.38 -1.90; Cu 1.29 0.38 -1.90; Cu 0.00 -1.77 -1.55; Cu 0.00 2.47 -2.28; Cu -2.50 -1.71 -1.51; Cu 2.51 -1.71 -1.51; Cu 0.00 0.63 -4.04; Cu -1.26 -1.53 -3.62; Cu 1.26 -1.53 -3.62"}, "saddle of the descent by a hop": {"energy_over_the_terrace_site_eV": 0.644, "nearest_neighbours_A": "2 Cu at 2.30", "distance_beyond_the_edge's_row_A": 1.04, "height_over_the_edge's_row_A": 1.6, "most_displaced_atom_of_the_slab": "Cu, by 0.03 Å", "adatom's_Bader_charge_e": 0.08, "adatom's_Hirshfeld_moment_muB": 1.21, "cell's_moment_muB": 1.2, "change_in_the_work_function_eV": -0.32, "adatom's_rough_share_of_the_motion_along_the_path": 0.96, "atoms_around_the_adatom_A": "Ni 0.00 0.00 0.00; Cu 1.29 0.70 -1.77; Cu -1.29 0.70 -1.77; Cu 0.00 2.79 -2.10; Cu 1.26 -1.24 -3.34; Cu -1.26 -1.24 -3.34; Cu 0.00 0.90 -3.86"}, "saddle of the descent by exchange": {"energy_over_the_terrace_site_eV": 0.357, "nearest_neighbours_A": "1 Cu at 2.27, 1 Cu at 2.31, 1 Cu at 2.36, 1 Cu at 2.58", "distance_beyond_the_edge's_row_A": -0.67, "height_over_the_edge's_row_A": 1.28, "most_displaced_atom_of_the_slab": "Cu, by 1.14 Å, with its neighbours 1 Cu at 2.24, 1 Ni at 2.27, 1 Cu at 2.38, 1 Cu at 2.58 Å", "adatom's_Bader_charge_e": 0.01, "adatom's_Hirshfeld_moment_muB": 0.95, "cell's_moment_muB": 0.89, "change_in_the_work_function_eV": -0.13, "adatom's_rough_share_of_the_motion_along_the_path": 0.32, "atoms_around_the_adatom_A": "Ni 0.00 0.00 0.00; Cu -0.53 -1.95 -1.02; Cu 1.17 1.29 -1.52; Cu -1.36 1.25 -1.47; Cu 2.21 -0.86 -1.03; Cu -2.62 -0.80 -1.01; Cu 1.12 -0.72 -3.16; Cu -1.34 -0.72 -3.14; Cu -0.10 3.33 -1.90; Cu -0.10 1.45 -3.62; Cu 3.66 1.19 -1.46; Cu -0.02 -2.96 -2.94"}, "site at the step's foot": {"energy_over_the_terrace_site_eV": -0.763, "nearest_neighbours_A": "2 Cu at 2.35, 2 Cu at 2.43, 1 Cu at 2.45", "distance_beyond_the_edge's_row_A": 2.13, "height_over_the_edge's_row_A": -0.09, "most_displaced_atom_of_the_slab": "Cu, by 0.07 Å", "adatom's_Bader_charge_e": 0.03, "adatom's_Hirshfeld_moment_muB": 0.82, "cell's_moment_muB": 0.76, "change_in_the_work_function_eV": -0.08, "atoms_around_the_adatom_A": "Ni 0.00 0.00 0.00; Cu -1.31 0.15 -1.95; Cu 1.31 0.15 -1.95; Cu -1.26 2.05 -0.30; Cu 1.26 2.05 -0.30; Cu 0.00 -1.96 -1.48; Cu 0.00 2.30 -2.40; Cu 2.51 -1.97 -1.50; Cu -2.51 -1.97 -1.50; Cu 0.00 0.49 -4.11; Cu -2.52 2.30 -2.40; Cu 2.52 2.30 -2.40"}, "saddle along the step's foot": {"energy_over_the_terrace_site_eV": -0.346, "nearest_neighbours_A": "1 Cu at 2.25, 2 Cu at 2.46, 1 Cu at 2.49", "distance_beyond_the_edge's_row_A": 2.62, "height_over_the_edge's_row_A": -0.13, "most_displaced_atom_of_the_slab": "Cu, by 0.19 Å", "adatom's_Bader_charge_e": 0.09, "adatom's_Hirshfeld_moment_muB": 0.93, "cell's_moment_muB": 0.8, "change_in_the_work_function_eV": -0.14, "adatom's_rough_share_of_the_motion_along_the_path": 0.87, "atoms_around_the_adatom_A": "Ni 0.00 0.00 0.00; Cu 0.00 0.68 -2.15; Cu 1.25 -1.47 -1.52; Cu -1.25 -1.47 -1.52; Cu 0.00 2.46 -0.39; Cu -2.51 0.64 -1.93; Cu 2.51 0.64 -1.93; Cu -2.50 2.55 -0.37; Cu 2.50 2.55 -0.37; Cu 0.00 -3.61 -1.14; Cu 0.00 -1.17 -3.75; Cu -1.27 2.80 -2.47; Cu 1.27 2.80 -2.47"}}, "clean_surface": {"work_function_eV": {"r²SCAN+rVV10": 4.75, "PBEsol": 4.77, "RPBE": 4.43}}, "free_atom": {"moment_muB": {"r²SCAN+rVV10": 2.0, "PBEsol": 2.0, "RPBE": 2.0}}, "run_times": ["r²SCAN+rVV10 relaxation of a bulk metal in the DFT code (1 atoms): 8 s on 8 vCPUs (AMD EPYC).", "r²SCAN+rVV10 relaxation of a clean slab (80 atoms): 405 s on 16 vCPUs (AMD EPYC).", "search for sites and paths on the learned potential PET-OMat-S v1.0.0 (81 atoms): 141 s on 8 vCPUs (AMD EPYC).", "r²SCAN+rVV10 single points that steer the search in the DFT code, 7 runs (81 atoms): 581 to 1,611 s each on 16 vCPUs (AMD EPYC, AMD EPYC 9755, Intel Xeon).", "search for sites and paths on the learned potential PET-OMat-S v1.0.0, corrected to the DFT points so far, 3 runs (81 atoms): 263 to 358 s each on 8 vCPUs (AMD EPYC).", "r²SCAN+rVV10 points that settle a minimum, and its search for lower states, in the DFT code, 3 runs (81 atoms): 878 to 4,132 s each on 16 vCPUs (AMD EPYC, Intel Xeon).", "r²SCAN+rVV10 points that settle a saddle, and its search for lower states, in the DFT code, 4 runs (81 atoms): 1,485 to 7,911 s each on 16 vCPUs (AMD EPYC, Intel Xeon).", "r²SCAN+rVV10 single point of a clean slab, with the search for lower states, in the DFT code (80 atoms): 692 s on 16 vCPUs (Intel Xeon).", "r²SCAN+rVV10 states of a free atom in the DFT code (1 atoms): 150 s on 8 vCPUs (AMD EPYC).", "r²SCAN+rVV10 single points for the adatom's vibrations in the DFT code, 6 runs (81 atoms): 1,348 to 5,585 s each on 16 vCPUs (AMD EPYC, Intel Xeon).", "PBEsol relaxation of a bulk metal in the DFT code (1 atoms): 7 s on 8 vCPUs (AMD EPYC).", "PBEsol relaxation of a clean slab, 2 runs (80 atoms): 28 to 211 s each on 16 vCPUs (AMD EPYC).", "PBEsol single point of a clean slab, with the search for lower states, in the DFT code (80 atoms): 246 s on 16 vCPUs (AMD EPYC).", "PBEsol states of a free atom in the DFT code (1 atoms): 58 s on 8 vCPUs (AMD EPYC).", "PBEsol points that settle a minimum, and its search for lower states, in the DFT code, 3 runs (81 atoms): 412 to 664 s each on 16 vCPUs (AMD EPYC, Intel Xeon).", "PBEsol points that settle a saddle, and its search for lower states, in the DFT code, 4 runs (81 atoms): 553 to 786 s each on 16 vCPUs (AMD EPYC, Intel Xeon).", "RPBE relaxation of a bulk metal in the DFT code (1 atoms): 6 s on 8 vCPUs (AMD EPYC).", "RPBE relaxation of a clean slab, 2 runs (80 atoms): 34 to 251 s each on 16 vCPUs (AMD EPYC).", "RPBE single point of a clean slab, with the search for lower states, in the DFT code (80 atoms): 239 s on 16 vCPUs (AMD EPYC).", "RPBE states of a free atom in the DFT code (1 atoms): 18 s on 8 vCPUs (AMD EPYC).", "RPBE points that settle a minimum, and its search for lower states, in the DFT code, 3 runs (81 atoms): 482 to 1,201 s each on 16 vCPUs (AMD EPYC, Intel Xeon).", "RPBE points that settle a saddle, and its search for lower states, in the DFT code, 4 runs (81 atoms): 612 to 1,254 s each on 16 vCPUs (AMD EPYC, Intel Xeon)."]}